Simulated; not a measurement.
{"fragment": "SiBrI", "formula": "SiBrI", "face": "tetragonal WSi₂(112)", "about": "Part of a network of reactions for the thermal atomic layer deposition of WSi2 on itself. The slab was cut from the crystal at rev-vdW-DF2's lattice (a = 3.226, c = 7.858 Å), and is 8.4 Å thick, with its lowest 57% of atoms held and Si outermost. In rev-vdW-DF2 it had the lowest surface energy of 19 endings of 9 low-index faces that aren't polar, each in its smallest cell, at chemical potentials midway between those of the film's equilibria with its two neighbouring solids. In rev-vdW-DF2's tests of this slab with Cl, CO and an adatom, a finer k-mesh than the energies' moved an energy of adsorption by up to 0.005 eV (0.3%), a wider cell (where the site was the same) by 0.04 eV (2.4%), and more held layers by 0.09 eV (5.5%), where the percentages are of those energies' mean size. Its outer atoms shift off their symmetric places, in patterns that lie within 0.02 eV a cell of one another. The film is taken to be this form of the crystal, though it may grow in another, or be amorphous.", "method": "Plane-wave PAW DFT. rev-vdW-DF2 made the structures and vibrations, from starts that learned potentials proposed, and r²SCAN+rVV10, optB88-vdW and RPBE are single points on those structures. optB88-vdW is close kin to rev-vdW-DF2, so their agreement shows little, and RPBE has no dispersion, so it binds large fragments too weakly. A star marks what is adsorbed. Each fragment is alone in its cell on a clean face, where a film that grows is crowded and rough. Energies are electronic, with no zero-point energy unless they say so. The slab is W24Si60, with its lowest 48 atoms held, in a cell of 1.24 nm² by 25 Å, with a dipole correction. Its k-mesh is 2×2 shifted for structures and 3×3 for energies, which are extrapolated from a Gaussian smearing of 0.2 eV. Each energy had a search for lower electronic states. rev-vdW-DF2's also tested for a magnet, and the other methods have spin only where it found one. Free molecules and solids were relaxed in rev-vdW-DF2 too, in cells and meshes of their own, and each method has one cutoff for them and the slab. Atoms count as bonded within 1.22 times the sum of their covalent radii plus 0.1 Å, and hollows of different stacking aren't told apart. Wavenumbers are with the slab held still, so by the reduced mass the stretch of a bond to one of its atoms is too low, by up to about half where that atom is much the lighter.", "search": "The learned potential PET-MAD relaxed 112 starts, which were made by docking it at random sites. It then tried 64 changes to the lowest. Another learned potential relaxed 144 more starts. DFT relaxed 5 of the proposed structures.", "known_errors": ["Against 9 binding energies of H, O and small molecules on Ru, Rh and Ir, derived from measurements, the mean absolute error was 0.33 eV (29% of the mean size) in rev-vdW-DF2, 0.49 (43%) in r²SCAN+rVV10, 0.33 (29%) in optB88-vdW and 0.29 (25%) in RPBE. In rev-vdW-DF2, all of them were too strong. RPBE's error is mostly that of NH₃ and two alkanes, which it binds too weakly or not at all. In rev-vdW-DF2, 7 differences between them of over 0.2 eV (0.61 on average) were 25% off, and 100% had the right sign. So rev-vdW-DF2 missed our pass mark (0.2 eV and 25%, with differences under 50% off and 85% right in sign). Trends between faces are barely tested. No measured case had a halogen, a precursor or a large ligand, or was on Mo or a compound.", "A random 75 early fragments were searched again, about three times as hard and from another seed. In rev-vdW-DF2 that found a state over 0.1 eV lower (3% of a mean formation energy) in 6 of them, by at most 0.8 eV. The larger ones among them had had about 50 to 65 starts on PET-MAD, where later ones have 112."], "first_starts_that_became_something_else_on_PET-MAD": {"SiBr* + I*": 16, "Br* + I* + Si*": 11, "SiI* + Br*": 11}, "formation_energy_eV": {"reaction": "HBr(g) + SiH4(g) + HI(g) → SiBrI* + 3 H2(g)", "rev-vdW-DF2": -2.53, "r²SCAN+rVV10": -2.65, "optB88-vdW": -2.54, "RPBE": -1.58, "range": "1.07 eV, 46% of their mean size (0.12 eV without RPBE)", "signs": "agree"}, "in_rev-vdW-DF2": {"bonded": "Si to 1 Si and 1 W", "bonds_to_the_slab_Å": {"Si2–Si(s)": [2.27], "Si2–W(s)": [2.55]}, "own_bonds_Å": {"Br1–Si2": 2.27, "Si2–I3": 2.51}, "bader_charge_e": -0.12, "bader_charges_e": {"Br1": -0.64, "Si2": 0.96, "I3": -0.43}, "work_function_eV": {"clean": 4.63, "with_it": 4.87}, "d_band_centre_of_the_bonded_atoms_when_clean_eV": -0.31, "largest_move_of_a_slab_atom_Å": 0.26, "wavenumbers_cm-1": "22 33 43 65 79 133 262 356 427", "poses_and_their_eV_above_it_on_the_structures_mesh": [["Si to 1 Si and 1 W", 0.0], ["Si to 1 Si and 1 W", 0.02], ["Si to 2 Si", 0.16]], "structure_Å": "Br1 0.00 0.00 2.63; Si2 1.27 -1.36 1.34; I3 3.05 -2.27 2.86; W(s) 1.68 -0.98 -1.15; Si(s) 0.15 -2.92 0.12"}, "run_times": ["a search for a fragment's poses with the learned potential PET-MAD (87 atoms): 355 s on 16 vCPUs (AMD EPYC).", "relaxations with a learned potential, and not DFT (87 atoms): 13 s on one shared H100.", "rev-vdW-DF2 relaxation of a slab, 6 runs (84 to 87 atoms): 26 to 137 s each on 16 vCPUs (AMD EPYC, Intel Xeon).", "rev-vdW-DF2 single point on a slab, with a search for lower electronic states, 3 runs (84 to 87 atoms): 16 to 243 s each on 16 vCPUs (AMD EPYC).", "r²SCAN+rVV10 single point on a slab, with a search for lower electronic states, 2 runs (84 to 87 atoms): 82 to 201 s each on 16 vCPUs (AMD EPYC, Intel Xeon).", "optB88-vdW single point on a slab, with a search for lower electronic states, 2 runs (84 to 87 atoms): 29 to 44 s each on 16 vCPUs (AMD EPYC).", "RPBE single point on a slab, with a search for lower electronic states, 2 runs (84 to 87 atoms): 19 to 50 s each on 16 vCPUs (AMD EPYC, Intel Xeon).", "rev-vdW-DF2 force constants of an adsorbate by finite differences in the DFT code (87 atoms): 587 s on 16 vCPUs (Intel Xeon)."]}